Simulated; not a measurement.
{"formula": "AgZn3GaS5", "space_group": "P1", "property": "point defect", "of": {"defect": "S vacancy", "site": ["S", "1a", 0.1007, 0.1283, 0.4016]}, "method": {"name": "r²SCAN supercell at one k-point, searched from several starting structures in PBEsol, corrected for its size, and set against HSE06's band edges", "program": "VASP 6.6.1, with our DFT code for the band edges and the permittivity, and pydefect 0.10.1 for the correction", "known_error": "Seven anion vacancies' levels were 0.6 eV from measured ones on average; formation energies were 0.5 eV off for Schottky and Frenkel pairs, nearly all in halides, and a like calculation of neutral oxygen vacancies was 0.8 eV off."}, "notes": ["The remaining notes are on the crystal's structure and ground state.", "r²SCAN puts Cu's and Ag's filled d levels too high, so such a compound's gap is typically 0.6 to 1.1 eV too narrow, and can close."], "caution": "Some of these results are doubtful; see the notes after them.", "structure": {"cell": {"a": 6.339, "b": 6.667, "c": 10.193, "alpha": 70.97, "beta": 90, "gamma": 89.96}, "sites": [["Ag", "1a", 0, 0, 0], ["Ag", "1a", 0.4981, 0.1329, 0.4015], ["Zn", "1a", 0.0056, 0.7866, 0.407], ["Zn", "1a", 0.0064, 0.4077, 0.1982], ["Zn", "1a", 0.497, 0.3434, 0.9973], ["Zn", "1a", 0.5087, 0.9243, 0.8072], ["Zn", "1a", 0.512, 0.5241, 0.6027], ["Zn", "1a", 1.0029, 0.596, 0.8029], ["Ga", "1a", 0.0052, 0.1915, 0.6002], ["Ga", "1a", 0.5057, 0.7268, 0.2027], ["S", "1a", 0.1007, 0.1283, 0.4016], ["S", "1a", 0.1356, 0.5154, 0.6051], ["S", "1a", 0.1349, 0.3567, 1.0011], ["S", "1a", 0.1393, 0.9303, 0.784], ["S", "1a", 0.1457, 0.7206, 0.2161], ["S", "1a", 0.6025, 0.9985, 0.0085], ["S", "1a", 0.6338, 0.6, 0.7976], ["S", "1a", 0.6369, 0.7737, 0.4], ["S", "1a", 0.6377, 0.4181, 0.1877], ["S", "1a", 0.6456, 0.1926, 0.6179]], "relaxed_in": "r²SCAN", "starting_structure": "a calculated one from the Materials Project"}, "values": {"host_band_gap_eV": 2.85, "stable_charges": [2, 0, -2], "further_charges_may_be_stable": true, "transition_levels": [{"charges": "+2/0", "above_valence_band_eV": 0.99, "below_conduction_band_eV": 1.86}, {"charges": "0/-2", "above_valence_band_eV": 2.54, "below_conduction_band_eV": 0.31}], "formation_energy_with_fermi_level_at_valence_band_top_eV": {"+2": 0.13, "+1": 1.54, "0": 2.12, "-1": 4.7, "-2": 7.21}, "formation_energy_with_fermi_level_in_mid_gap_eV": 2.12, "growth_for_these_energies": {"favours_the_defect": "most", "chemical_potentials_from_elements_at_0_K_eV": {"S": -0.8}, "in_equilibrium_with": ["the phases into which the crystal would decompose, in its place", "elemental Ag", "solid ZnS from the Materials Project", "solid AgGaS₂ from the Materials Project", "solid ZnGa₂S₄ from the Materials Project"]}, "opposite_growth": {"chemical_potentials_from_elements_at_0_K_eV": {"S": 0.0}, "in_equilibrium_with": ["the phases into which the crystal would decompose, in its place", "elemental S"], "adds_to_formation_energy_eV": 0.8}, "capture_of_a_carrier": {"charge_before": 2, "captures": "electron", "zero_phonon_line_eV": 1.44, "relaxation_energy_eV": 1.1, "mean_phonon_energy_meV": 19, "huang_rhys_factor": null, "classical_barrier_to_nonradiative_capture_eV": 0.03, "emission_peak_if_radiative_eV": null, "emission_width_at_300_K_eV": null}}, "ground_state": {"method": "r²SCAN", "program": "our DFT code", "energy_above_hull_meV_per_atom": 13, "magnetic_order": "none"}, "notes_on_the_results": {"notes": ["Charges from +2 to −2 were calculated, in a supercell of 80 atoms whose images lie 12.0 Å apart. There, at one mean-value k-point, away from Γ, VASP relaxed 15 defect structures with PBEsol, and then, with r²SCAN, the best at each charge that the defect held. A relaxation stops, often at its first step in the second functional, once it is predicted to gain under 4 meV more in the first or 8 meV in the second, and that gain is counted. One that runs out of steps may have up to 50 meV left. The size correction (after Kumagai and Oba) uses a static permittivity of 8.5 to 8.9 by axis. Of three sites it is on the one that is lowest at a charge of +2, by 0.17 and 0.56 eV in PBEsol. Its other charges were started only there, and on another site its levels may differ. Of the ten sites that S has, only three were calculated.", "Aligned by the mean electrostatic potential, HSE06's valence-band top lies 0.48 eV below r²SCAN's, and its conduction-band bottom 0.21 eV above r²SCAN's, whose gap is 2.16 eV with the supercell's settings. Unless it is said below, a deep level stays put while those edges move, so its depth changes by that edge's shift.", "The level (+2/0) takes more than one electron at once (negative U), and there the charge +1 lies 0.42 eV higher. The level (0/−2) takes more than one electron at once, but there the charge −1 lies 0.04 eV higher, so near that a negative U isn't shown.", "At a charge of +2, its nearest Ga (at first 2.28 Å away) moves about 0.9 Å outwards, its 2 nearest Zn (at first 2.34 to 2.37 Å away) move about 0.7 Å outwards, and its nearest Ag (at first 2.52 Å away) moves about 0.55 Å outwards. At a charge of 0, one Ag atom nearby moves 1.1 Å towards the site, and then has 1 Ga at 2.57 Å, 2 S at 2.67 to 2.82 Å and 1 Zn at 2.70 Å. At a charge of −2, one Zn atom nearby moves 1.2 Å, and then has 2 S at 2.38 to 2.45 Å, 1 Zn at 2.49 Å and 1 Ag at 2.62 Å.", "These energies put the crystal 13 meV per atom above its competing phases of other formulas, which is within the functional's error, so it is taken as level with them, which narrows the chemical potentials' range or fixes them.", "At a charge of +2 the defect can capture an electron from the conduction-band bottom, which frees 1.44 eV. The atoms then move, by 15.2 amu^½ Å in mass-weighted distance, and give 1.10 eV to phonons, so the emission peaks at 0.34 eV. Of that relaxation, 0.08 eV is the correction for the cell's size, mostly for the ions' polarisation beyond it. The motion and its forces are only those within the cell. By the forces that set off that motion, the phonons' mean energy is 19 meV, and so the Huang–Rhys factor is 57. That makes the band 0.34 eV wide at half its height in the cold, and 0.58 eV at 300 K. The two states' parabolas cross 0.03 eV up, which is the classical barrier to capture without light. Any error in HSE06's gap passes into these energies. This capture is at the level (+2/+1), 1.42 eV above the valence-band top and 1.44 eV below the conduction-band bottom. That isn't among the levels above, since the state at a charge of +1 misses being stable by 0.42 eV where it comes nearest. In that state, with one unpaired electron and 48% of the atoms' spin on one Ga and one S, its nearest Ga (at first 2.28 Å away) moves about 0.2 Å inwards, its 2 nearest Zn (at first 2.34 to 2.37 Å away) move about 0.65 Å outwards, and its nearest Ag (at first 2.52 Å away) moves about 0.45 Å inwards. Stiff modes rule the phonons' mean energy, and far softer ones the atoms' motion, so that Huang–Rhys factor can't be trusted. By these energies so much of what the capture frees goes to phonons that it would hardly give light, so its peak and width are only for information. In our tests in GaN, this method's emission peaks were 0.15 to 0.9 eV too low.", "Only the nearest neighbours are listed, so longer bonds may be left out. HSE06 often makes so wide a gap too narrow, by a few tenths of an eV or, in the widest, by over 2 eV, so levels may lie further from one edge or both than is given, and one just inside the true gap may be missed. The edges' error also passes into the formation energies of charged states, and of those with a shallow or localised carrier."]}, "run_times": {"this_property": ["Our DFT code, r²SCAN single point (20 atoms, 24 k-points): 15 s on 4 vCPUs (AMD EPYC 9R45).", "Our DFT code, HSE06 single point (20 atoms, 24 k-points): 3.4 min on 16 vCPUs (AMD EPYC).", "Our DFT code, r²SCAN single point with band energies (20 atoms, 75 k-points, bands at 4 k-points): 51 s on 4 vCPUs (AMD EPYC 9R45).", "Our DFT code, r²SCAN DFPT Γ-point phonons, permittivity and Born charges with their ground state (20 atoms, 36 k-points, further k-points of its own for the field's response): 3.8 min on 16 vCPUs (AMD EPYC).", "pydefect, finite-size charge corrections, 18 runs: 2 to 3 s each on 4 vCPUs, summing to 45 s.", "Its runs, timed or not, include those on the perfect crystal, and any on an element, but not those behind its hull of competing phases."]}}